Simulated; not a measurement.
{"step": "Ir(C2H4)2(acac)* → Ir(C2H4)(acac)* + C2H4*", "covered_by": "Si*, 4 in the cell, or 2.2 a nm²", "abbreviations": {"acac": "acetylacetonate, C5H7O2"}, "face": "Ir(211)", "about": "Part of a network of reactions for the thermal atomic layer deposition of Ir on itself. The slab was cut from the crystal at rev-vdW-DF2's lattice (a = 3.859 Å), and is 8.5 Å thick, with its lowest 50% of atoms held. It has (111) terraces three atoms wide, between (100) steps. In rev-vdW-DF2's tests of this slab with Cl, CO and an adatom, a finer k-mesh than the energies' moved an energy of adsorption by up to 0.008 eV (0.4%), a wider cell (where the site was the same) by 0.009 eV (0.5%), and more held layers by 0.02 eV (1.2%), where the percentages are of those energies' mean size.", "method": "Plane-wave PAW DFT in our DFT code. rev-vdW-DF2 made the structures and vibrations, from starts that learned potentials proposed, and r²SCAN+rVV10, optB88-vdW and RPBE are single points on those structures. optB88-vdW is close kin to rev-vdW-DF2, so their agreement shows little. RPBE has no dispersion, so it binds large fragments too weakly, to the slab and to each other. A star marks what is adsorbed. Energies are electronic, with no zero-point energy unless they say so. PET-MAD ran with D3 dispersion. The slab is Ir120, with its lowest 60 atoms held, in a cell of 1.82 nm² by 27.5 Å, with a dipole correction. Its k-mesh is 2×2 shifted for structures and 2×2 shifted for energies, which are extrapolated from a Gaussian smearing of 0.2 eV. Each energy had a search for lower electronic states. rev-vdW-DF2's also tested for a magnet, and the other methods have spin only where it found one. In a bond or a structure the slab's atoms are marked (s) and the layer's (l), and z is from the slab's highest atom under the layer alone. Atoms count as bonded within 1.22 times the sum of their covalent radii plus 0.1 Å, and hollows of different stacking aren't told apart. Wavenumbers are with the slab held still, so by the reduced mass the stretch of a bond to one of its atoms is too low, by up to about half where that atom is much the lighter. The layer is held still too, so the stretch of a heavy atom's bond to one of its light atoms can be several times too low. The layer serves as the surface. Its atoms stay near their places in the lowest arrangement found in which all touch the slab, and none of the slab's moves by over about 1.8 Å. Each energy is taken against that layer alone. Whatever the equation names is added to the whole layer. Whether such a layer would form, or last at a process's temperature, isn't tested here. Each reactant and product is at its lowest found, in a cell of its own with the whole layer.", "the_layer_alone_in_rev-vdW-DF2": {"copies_by_their_bonds": {"Si to 5 Ir": 4}}, "search": "The learned potential PET-MAD began 32 scans, and refined the lowest. DFT tried 1 of its lowest paths, and a lower one may exist. Moves between sites are taken to be faster than the step.", "known_errors": ["Against 15 barriers of small molecules on Ru, Rh, Ir and NiAl, derived from measurements (three are those of functionals that match molecular beams, one of them RPBE), the mean absolute error was 0.41 eV (46% of the mean size) in rev-vdW-DF2, 0.50 (55%) in r²SCAN+rVV10, 0.35 (39%) in optB88-vdW and 0.16 (18%) in RPBE. On average rev-vdW-DF2 put the 7 from the gas 0.56 eV (77%) too low, the 5 splittings on the surface 0.29 eV (31%) too low and the 3 recombinations 0.28 eV (22%) too high. In rev-vdW-DF2, 29 differences between them of over 0.2 eV (0.87 on average) were 58% off, and 86% had the right sign. So rev-vdW-DF2 missed our pass mark (0.2 eV and 25%, with differences under 50% off and 85% right in sign). RPBE met it. Trends between faces are barely tested. No measured case had a halogen, a precursor or a large ligand, or was on Mo or a silicide.", "In all 26 whole reactions that were checked against tabulated enthalpies (of metal halides, carbonyls and RuO₄), all four methods put the way from the gaseous precursor to the film too far uphill, by a mean 1.6 to 1.9 eV a molecule (47% to 57% of the mean size). Their spread doesn't show this error, and how it's shared among the steps is unknown.", "That check is of clean faces. Among spectators only two values were checked, water's binding among O on Ru and CO's barrier to burning among O on Rh (with 0.44 of a layer, against the measured 0.5), and the mean absolute error was 0.18 eV (20% of the mean size) in rev-vdW-DF2, 0.33 (37%) in r²SCAN+rVV10, 0.18 (21%) in optB88-vdW and 0.27 (30%) in RPBE. These are too few for a pass.", "A lower arrangement may exist. A fragment that is no step's reactant has seldom had such a start.", "Of 161 random states and tops on covered faces, a search twice as long from another seed found one lower by over 0.1 eV for 29 (18%), by 1.12 eV at most, and only a higher one for 25. It found one for 1 of the 2 that had none.", "In 14 random cases with no spin in the narrower cells, VASP's r²SCAN+rVV10 gave the saddles' heights over their two ends within 0.008 eV of this program's on average (1.0% of their mean size), and 0.04 eV at worst."], "outcome": "On the lowest proposed path DFT couldn't converge this step's saddle, so the barrier is only an estimate, which may be too high or too low. The top is no stationary point: DFT relaxed it with its reacting coordinates held where PET-MAD's path was highest, and with springs on any other bond within the adsorbate that was about to part. ", "top_above_the_free_molecule_eV": {"clean": {"rev-vdW-DF2": -2.98, "r²SCAN+rVV10": -3.59, "optB88-vdW": -2.95, "RPBE": -0.5}}, "in_rev-vdW-DF2": {"apart": {"Ir(C2H4)2(acac)*": "Ir to 1 Ir and 1 Si; C to 1 Ir (×3); O to 1 Ir"}, "at_the_top": {"bonds_to_the_slab_Å": {"Ir1–Ir(s)": [2.61, 2.67, 2.69], "C8–Ir(s)": [2.18], "C11–Ir(s)": [2.12], "C18–Ir(s)": [2.11], "O19–Si(l)": [1.72], "C20–Ir(s)": [2.26]}, "own_bonds_Å": {"Ir1–C2": 2.17, "Ir1–C5": 2.16, "C2–C5": 1.42, "C8–C11": 1.49, "C14–C18": 1.52, "Ir1–O19": 2.21, "C18–O19": 1.51, "C18–C20": 1.5, "C20–C22": 1.46, "C22–C23": 1.5, "Ir1–O27": 2.17, "C22–O27": 1.27}, "bader_charge_e": -0.76, "bader_charges_e": {"Ir1": 0.6, "C2": -0.1, "C5": -0.08, "C8": -0.17, "C11": -0.11, "C14": 0.04, "C18": 0.23, "O19": -1.21, "C20": -0.13, "C22": 0.82, "C23": 0.0, "O27": -1.08}, "work_function_eV": {"the_layer_alone": 5.41, "with_it": 4.57}, "wavenumbers_cm-1": "293i 67 78 90 116 127 137 139 147 156 166 171 192 220 221 236 255 266 292 362 371 374 434 458 486 496 525 545 586 595 615 675 708 723 753 797 866 881 890 941 943 966 980 986 1005 1010 1026 1039 1078 1137 1148 1157 1171 1184 1322 1331 1345 1349 1383 1394 1414 1415 1417 1427 1458 1468 2775 2902 2911 2916 2933 2982 2996 2996 2999 3019 3021 3030 3038 3073 3104", "structure_Å": "Ir1 0.00 0.00 1.58; C2 -0.15 0.68 3.63; H3 -1.15 0.44 4.02; H4 0.67 0.34 4.27; C5 0.01 1.80 2.77; H6 0.97 2.33 2.72; H7 -0.85 2.44 2.53; C8 2.58 -0.16 2.15; H9 2.16 0.26 3.07; H10 3.51 0.43 1.95; C11 2.82 -1.63 2.14; H12 2.01 -2.22 2.60; H13 3.78 -1.89 2.62; C14 -4.13 -0.72 3.05; H15 -3.55 -0.82 3.98; H16 -4.54 0.30 2.98; H17 -4.97 -1.43 3.09; C18 -3.24 -1.03 1.86; O19 -2.19 0.06 1.86; C20 -2.72 -2.45 1.86; H21 -3.39 -3.08 2.47; C22 -1.35 -2.79 2.24; C23 -1.06 -4.20 2.68; H24 -0.26 -4.61 2.04; H25 -1.94 -4.85 2.60; H26 -0.69 -4.18 3.71; O27 -0.35 -2.01 2.33; Ir(s) -0.16 1.40 -0.61; Ir(s) 0.41 -1.27 -0.73; Ir(s) 2.19 0.48 0.10; Ir(s) 2.88 -2.17 0.09; Ir(s) -4.30 -0.87 0.04; Si(l) -2.63 0.90 0.42; Ir(s) -3.61 -3.47 0.06"}}, "notes": ["On the clean face, the reactants are still whole on both sides of the saddle, so it only changes how they're bound.", "The two faces' tops are bound in unlike ways, so their difference includes a change of path."], "doubts": ["Some of these results are doubtful; see the notes after them."], "notes_on_the_results": {"doubts": ["In rev-vdW-DF2 1 of 4 starts of Ir(C2H4)2(acac)* didn't stay as they were. The lowest of those became Ir(CH2CH)(C2H4)(acac)* + H*, 0.81 eV below the given state, which may be short-lived."]}, "run_times": ["a search for a fragment's layers with the learned potential PET-MAD (163 atoms): 6,478 s on 16 vCPUs (Intel Xeon).", "anneals by molecular dynamics, and relaxations with a learned potential, and not DFT (124 atoms): 104 s on one shared H100.", "relaxations with a learned potential, and not DFT (124 atoms): 1 s on one shared H100.", "rev-vdW-DF2 relaxation of a slab in our DFT code, 4 runs (124 atoms): 180 to 210 s each on 16 vCPUs (AMD EPYC, Intel Xeon).", "rev-vdW-DF2 single point on a slab in our DFT code, with a search for lower electronic states, 4 runs (124 to 151 atoms): 116 to 836 s each on 16 vCPUs (AMD EPYC, Intel Xeon).", "a search for a fragment's poses with the learned potential PET-MAD (151 atoms): 2,718 s on 16 vCPUs (Intel Xeon).", "a search for a step's saddles with the learned potential PET-MAD (151 atoms): 1,817 s on 16 vCPUs (AMD EPYC).", "rev-vdW-DF2 search for a saddle and its ends in our DFT code, with the learned potential PET-MAD choosing the steps (151 atoms): 5,780 s on 16 vCPUs (Intel Xeon).", "r²SCAN+rVV10 single point on a slab in our DFT code, with a search for lower electronic states, 2 runs (124 to 151 atoms): 309 to 532 s each on 16 vCPUs (AMD EPYC, Intel Xeon).", "optB88-vdW single point on a slab in our DFT code, with a search for lower electronic states, 2 runs (124 to 151 atoms): 113 to 128 s each on 16 vCPUs (AMD EPYC, Intel Xeon).", "RPBE single point on a slab in our DFT code, with a search for lower electronic states, 2 runs (124 to 151 atoms): 52 to 84 s each on 16 vCPUs (AMD EPYC).", "rev-vdW-DF2 force constants of an adsorbate by finite differences in our DFT code, 5 runs (151 atoms): 1,507 to 4,102 s each on 16 vCPUs (AMD EPYC, Intel Xeon)."]}